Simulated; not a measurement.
{"formula": "Ti2Co3Si", "space_group": "P6_3/mmc", "property": "surface energy and work function", "of": {"face": "(1 0 -1 0)", "termination": "Ti2Co, with 2 Co at 0.68 Å beneath it as cut"}, "method": {"name": "r²SCAN on a slab", "program": "dft"}, "notes": ["The cut breaks 34.4 Ti–Co (2.64 to 2.76 Å), 11.5 Co–Co (2.33 Å), 11.5 Ti–Si (2.80 Å) and 11.5 Ti–Ti (2.90 Å) bonds per nm², for the two new faces together.", "The slab is bare and stoichiometric. A learned potential (PET-OMat) chose its cut and starting positions, from which r²SCAN relaxed it.", "The remaining notes are on the crystal's structure and ground state.", "r²SCAN puts the magnetic metals Cr, Fe and Co too low in energy beside many of their compounds, so one that has been made can seem unstable, most of all where that element is among its competing phases."], "caution": "Some of these results are doubtful; see the notes after them.", "structure": {"cell": {"a": 4.785, "c": 7.295}, "sites": [["Ti", "4f", "1/3", "2/3", 0.061], ["Co", "6h", 0.8291, 0.6582, 0.25], ["Si", "2a", 0, 0, 0]], "relaxed_in": "r²SCAN", "starting_structure": "a calculated one from the Open Quantum Materials Database", "slab": {"atoms": 36, "thickness_A": 12.4, "surface_cell": {"a": 4.78, "b": 7.29, "gamma": 90.0}}}, "values": {"surface_energy_J_per_m2": null, "work_function_eV": null}, "ground_state": {"method": "r²SCAN", "program": "dft", "energy_above_hull_meV_per_atom": 94, "magnetic_order": "ferromagnetic", "kind_of_order_is_decided_in_this_method": false}, "notes_on_the_results": {"notes": ["Those differ slightly, which adds to the error of any difference between the runs, and can by itself fail a check.", "The slab, or the cell that it's set against, may not have kept the crystal's state of spins and orbitals. So its figures are unreliable, and none is given as a value.", "The remaining notes are on the crystal's structure and ground state.", "The magnetic order is undecided, since the lowest states are too close to rank with confidence. DFT often gives a metal weak moments that the real one lacks, so this one's may not be real."], "on_the_method": {"known_error": "None applies, since it gives no value."}}, "run_times": {"this_property": ["The learned potential PET-OMat, first guess at the structure, which DFT may not use (12 atoms): 10 s on 4 vCPUs (Intel Xeon).", "The learned potential PET-OMat, screening and relaxations of candidate slabs, 3 runs (at most 96 atoms): from 83 s (1 face) to 2.2 min (12 faces) on 16 vCPUs (AMD EPYC), summing to 5.4 min.", "r²SCAN relaxation in a fixed cell, 2 runs (spin-polarised, cell with vacuum): 65 s (24 atoms, 64 k-points, 6 steps) and 10 min (48 atoms, 32 k-points, 7 steps) on 16 vCPUs (Intel Xeon).", "r²SCAN single point, 9 runs (spin-polarised): from 36 s (12 atoms, 1,296 k-points) to 5.0 min (48 atoms, 60 k-points, cell with vacuum) on 16 vCPUs (Intel Xeon), summing to 23 min.", "r²SCAN relaxation in a fixed cell (36 atoms, 40 k-points, spin-polarised, cell with vacuum, 8 steps): 25 min on 16 vCPUs (Intel Xeon).", "Together these used 17 vCPU-hours.", "These runs were for 3 cuts of its faces together."]}}